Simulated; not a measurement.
{"formula": "Tl2MgNpSe4", "space_group": "P2/m", "property": "magnetic ground state among collinear orders", "method": {"name": "r²SCAN+rVV10", "program": "dft", "known_error": "On compounds of Ce, Yb and the actinides in our tests, it told rightly whether a magnet has a net moment or is an antiferromagnet in 29 of 41, and gave moments to 30 of 43 that have no magnetic order."}, "notes": ["The moments are spins alone, and a site's is that within a sphere whose radius is about 0.4 of its atom's shortest bond.", "A label such as Se1 counts that element's sites, in the structure's order.", "The values with spin–orbit coupling rest on a further run, with no atom moved and the spins started along c. All the others leave it out. A small change in an actinide's spin doesn't show that the coupling matters little.", "A partly filled 5f shell has several states in r²SCAN, and a calculation can end in one that is up to 0.1 eV per atom above the lowest, with another gap and another ranking of the magnetic orders.", "The moments on neptunium are the spins alone, without the orbital moment, which opposes the spin and is usually as large or larger. The real moments on neptunium, and their order, may be quite different, or they may vanish.", "r²SCAN puts the filled 5f levels of neptunium too high and the empty ones too low, so the real gap may be much wider than r²SCAN's."], "caution": "Some of these results are doubtful; see the notes after them.", "structure": {"cell": {"a": 6.928, "b": 4.116, "c": 8.049, "beta": 107.12}, "sites": [["Tl", "1a", 0, 0, 0], ["Tl", "1e", 0.5, 0.5, 0], ["Mg", "1f", 0, 0.5, 0.5], ["Np", "1g", 0.5, 0, 0.5], ["Se", "2m", 0.23, 0, 0.6969], ["Se", "2n", 0.261, 0.5, 0.2942]], "relaxed_in": "r²SCAN+rVV10", "starting_structure": "a calculated one from the Alexandria database"}, "values": {"magnetic_order": "antiferromagnetic", "kind_of_order_is_decided_in_this_method": true, "net_moment_μB_per_formula_unit": 0.0, "site_moments_μB": {"Np": [3.07, -3.07], "Se1": [0.05, -0.05]}, "with_spin_orbit": {"sizes_of_spin_moments_μB": {"Np": 2.9}}, "without_it_on_the_same_k_points": {"sizes_of_spin_moments_μB": {"Np": 3.07}}, "list_of_orders": [{"order": "the ground state's order (spins opposed in all of the Np–Np pairs at 4.12 Å, all at 6.93 Å and none at 8.05 Å)", "energy_meV_per_magnetic_atom": -5.2}, {"order": "spins opposed in none of the Np–Np pairs at 4.12 Å, none at 6.93 Å and all at 8.05 Å", "energy_meV_per_magnetic_atom": -5.1}, {"order": "spins opposed in all of the Np–Np pairs at 4.12 Å, none at 6.93 Å and all at 8.05 Å", "energy_meV_per_magnetic_atom": -4.7}, {"order": "spins opposed in none of the Np–Np pairs at 4.12 Å, all at 6.93 Å and none at 8.05 Å", "energy_meV_per_magnetic_atom": -3.8}, {"order": "parallel spins", "energy_meV_per_magnetic_atom": 0}]}, "ground_state": {"method": "r²SCAN+rVV10", "program": "dft", "energy_above_hull_meV_per_atom": 19}, "notes_on_the_results": {"notes": ["By their coarse meshes of k-points, the list's energies can be several meV off.", "Spins are opposed in all of the Np–Np pairs at 4.12 Å. The spins form alternating (110) layers, 3.5 Å apart.", "This is the lowest state found from eight collinear starts. The list's distances and energies, per Np, are from rougher runs with fewer k-points, on the structure relaxed from parallel spins. With the two compared states relaxed and with the full k-points, this state lies 5.3 meV per Np below parallel spins. The list leaves out further states, from −1.8 up."]}}